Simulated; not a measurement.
{"step": "MoOCl4* → MoCl4* + O*", "covered_by": "Cl*, 10 in the cell, or 7.4 a nm²", "face": "Mo₃Si(110)", "about": "Part of a network of reactions for the thermal atomic layer deposition of Mo3Si on itself. The slab was cut from the crystal at rev-vdW-DF2's lattice (a = 4.891 Å), and is 6.7 Å thick, with its lowest 44% of atoms held and Si outermost. In rev-vdW-DF2 it had the lowest surface energy of 15 endings of 5 low-index faces that aren't polar, each in its smallest cell, at chemical potentials midway between those of the film's equilibria with its two neighbouring solids. In rev-vdW-DF2's tests of this slab with Cl, CO and an adatom, a finer k-mesh than the energies' moved an energy of adsorption by up to 0.008 eV (0.5%), a wider cell (where the site was the same) by 0.005 eV (0.3%), and more held layers by 0.05 eV (3.1%), where the percentages are of those energies' mean size.", "method": "Plane-wave PAW DFT in our DFT code. rev-vdW-DF2 made the structures and vibrations, from starts that learned potentials proposed, and r²SCAN+rVV10, optB88-vdW and RPBE are single points on those structures. optB88-vdW is close kin to rev-vdW-DF2, so their agreement shows little. RPBE has no dispersion, so it binds large fragments too weakly, to the slab and to each other. A star marks what is adsorbed. Energies are electronic, with no zero-point energy unless they say so. PET-MAD ran with D3 dispersion. The slab is Mo48Si24, with its lowest 32 atoms held, in a cell of 1.35 nm² by 25 Å, with a dipole correction. Its k-mesh is 2×2 shifted for structures and 3×3 shifted for energies, which are extrapolated from a Gaussian smearing of 0.2 eV. Each energy had a search for lower electronic states. rev-vdW-DF2's also tested for a magnet, and the other methods have spin only where it found one. In a bond or a structure the slab's atoms are marked (s) and the layer's (l), and z is from the slab's highest atom under the layer alone. Atoms count as bonded within 1.22 times the sum of their covalent radii plus 0.1 Å, and hollows of different stacking aren't told apart. Wavenumbers are with the slab held still, so by the reduced mass the stretch of a bond to one of its atoms is too low, by up to about half where that atom is much the lighter. The layer is held still too, so the stretch of a heavy atom's bond to one of its light atoms can be several times too low. The layer's copies are spectators, and whatever the equation names is added to them. Every structure has that same count, which stay whole on the slab but are arranged anew, and its energy is taken against the layer alone, as its own search arranged it, which needn't be the lowest way. What is added can squeeze the spectators into the rest of a small cell, which can cost more than on a wide face at this coverage. Only a metal atom that is added, bare or in a complex, may bond to spectators, and not if one of its ligands is their like. Any other bond to one counts as another species, and so as another step. Whether such a layer would form, or last at a process's temperature, isn't tested here. Each reactant and product is at its lowest found, in a cell of its own with the whole layer. But MoOCl4* was sought by landing the free molecule, so a lower form may lie behind a barrier. A path may pass through such a form, and the values still count from the given one.", "the_layer_alone_in_rev-vdW-DF2": {"copies_by_their_bonds": {"Cl to 1 Mo and 1 Si": 6, "Cl to 1 Mo": 2, "Cl to 1 Si": 2}}, "search": "The learned potential PET-MAD began 18 scans and 40 guesses with the bonds half made, tried tops in 64 further arrangements of the spectators, and refined the lowest. DFT tried 2 of its lowest paths, and a lower one may exist. Moves between sites, of the spectators too, are taken to be faster than the step.", "known_errors": ["Against 15 barriers of small molecules on Ru, Rh, Ir and NiAl, derived from measurements (three are those of functionals that match molecular beams, one of them RPBE), the mean absolute error was 0.41 eV (46% of the mean size) in rev-vdW-DF2, 0.50 (55%) in r²SCAN+rVV10, 0.35 (39%) in optB88-vdW and 0.16 (18%) in RPBE. On average rev-vdW-DF2 put the 7 from the gas 0.56 eV (77%) too low, the 5 splittings on the surface 0.29 eV (31%) too low and the 3 recombinations 0.28 eV (22%) too high. In rev-vdW-DF2, 29 differences between them of over 0.2 eV (0.87 on average) were 58% off, and 86% had the right sign. So rev-vdW-DF2 missed our pass mark (0.2 eV and 25%, with differences under 50% off and 85% right in sign). RPBE met it. Trends between faces are barely tested. No measured case had a halogen, a precursor or a large ligand, or was on Mo or a silicide.", "In all 26 whole reactions that were checked against tabulated enthalpies (of metal halides, carbonyls and RuO₄), all four methods put the way from the gaseous precursor to the film too far uphill, by a mean 1.6 to 1.9 eV a molecule (47% to 57% of the mean size). Their spread doesn't show this error, and how it's shared among the steps is unknown.", "That check is of clean faces. Among spectators only two values were checked, water's binding among O on Ru and CO's barrier to burning among O on Rh (with 0.44 of a layer, against the measured 0.5), and the mean absolute error was 0.18 eV (20% of the mean size) in rev-vdW-DF2, 0.33 (37%) in r²SCAN+rVV10, 0.18 (21%) in optB88-vdW and 0.27 (30%) in RPBE. These are too few for a pass.", "A lower arrangement may exist. A fragment that is no step's reactant has seldom had such a start.", "Of 161 random states and tops on covered faces, a search twice as long from another seed found one lower by over 0.1 eV for 29 (18%), by 1.12 eV at most, and only a higher one for 25. It found one for 1 of the 2 that had none.", "In 14 random cases with no spin in the narrower cells, VASP's r²SCAN+rVV10 gave the saddles' heights over their two ends within 0.008 eV of this program's on average (1.0% of their mean size), and 0.04 eV at worst."], "outcome": "The top is a saddle that was converged on DFT's forces, with a negative curvature along its mode. DFT relaxations from its two sides gave the structures before and after it. Those could stop at 0.05 eV/Å, so either may be a shelf and no true minimum.", "top_above_the_reactants_eV": {"covered": {"rev-vdW-DF2": 1.22, "r²SCAN+rVV10": 1.28, "optB88-vdW": 1.47, "RPBE": 2.75, "range": "1.53 eV, 91% of their mean size (0.25 eV without RPBE)"}, "clean": {"rev-vdW-DF2": 0.47, "r²SCAN+rVV10": 0.45, "optB88-vdW": 0.46, "RPBE": 0.45}}, "top_above_the_free_molecule_eV": {"covered": {"rev-vdW-DF2": 0.1, "r²SCAN+rVV10": -0.1, "optB88-vdW": 0.19, "RPBE": 3.24, "range": "3.34 eV, 368% of their mean size (0.29 eV without RPBE)", "signs": "differ"}, "clean": {"rev-vdW-DF2": -3.01, "r²SCAN+rVV10": -3.22, "optB88-vdW": -3.04, "RPBE": -1.19}}, "rise_of_the_top_from_the_clean_face_eV": {"rev-vdW-DF2": 3.11, "r²SCAN+rVV10": 3.12, "optB88-vdW": 3.23, "RPBE": 4.43, "range": "1.32 eV, 38% of their mean size (0.12 eV without RPBE)", "signs": "agree"}, "rates": {"about": "By transition-state theory, at kT/h over the highest in free energy of the top and the two sides, with no tunnelling, diffusion or count of equivalent paths. Where two fragments meet, a constant is per site, and is to be multiplied by both coverages. The adsorbate's atoms vibrate harmonically on a rigid slab, with imaginary modes and those under 50 cm⁻¹ raised to that, which understates the entropy of what is loosely bound. They leave out the layer's own vibrations and the entropy of its arrangements. The products apart have no energy here, so no rise to them is counted.", "°C": [200, 300, 400], "forward": {"rev-vdW-DF2_zero_point_change_to_the_top_eV": 0.01, "rev-vdW-DF2_prefactor_over_the_top_at_300_°C_per_s": "1.1e+11", "log10_rate_constant_per_s": {"rev-vdW-DF2": [-2.0, 0.3, 1.8], "r²SCAN+rVV10": [-2.7, -0.3, 1.4], "optB88-vdW": [-4.7, -2.0, -0.1], "RPBE": [-18.3, -13.2, -9.7], "range": [16.3, 13.5, 11.5], "range_without_RPBE": [2.7, 2.3, 1.9]}}, "from_the_gas": {"about": "Of an ideal gas that is trapped at every collision, and then either leaves or takes this step, on 15 sites a nm². It assumes a free way to where the path begins, which may be a ready hole in the layer, so the real chance may be orders of magnitude lower.", "collisions_per_site_and_s_at_10_Pa": [5100.0, 4600.0, 4300.0], "log10_chance_per_collision_if_the_way_in_is_free": {"rev-vdW-DF2": [-8.0, -7.6, -7.3], "r²SCAN+rVV10": [-5.8, -5.8, -5.8], "optB88-vdW": [-8.9, -8.4, -8.0], "RPBE": [-41.4, -35.2, -30.8], "range": [35.6, 29.4, 25.0], "range_without_RPBE": [3.1, 2.6, 2.2]}}}, "in_rev-vdW-DF2": {"apart": {"MoOCl4*": "Cl to 1 Mo; Cl to 1 Si", "MoCl4*": "Mo to 2 Mo and 2 Si; Cl to 1 Mo; Cl to 1 Mo and 1 Si"}, "along_the_path": {"before": {"eV_against_the_top_on_the_structures_mesh": -0.76, "parting_Mo1–O6_Å": 2.06, "bonded": "Mo to 3 Mo and 1 Si; Cl to 1 Mo (×2); Cl to 1 Si; O to 1 Mo and 1 Si"}, "top": {"eV_against_the_top_on_the_structures_mesh": 0.0, "parting_Mo1–O6_Å": 2.77, "bonded": "Mo to 3 Mo and 1 Si; Cl to 1 Mo (×2); Cl to 1 Si; O to 2 Mo and 1 Si"}, "after": {"eV_against_the_top_on_the_structures_mesh": -0.08, "parting_Mo1–O6_Å": 3.14, "bonded": "Mo to 3 Mo and 1 Si; Cl to 1 Mo (×2); Cl to 1 Si; O to 2 Mo and 1 Si"}}, "at_the_top": {"bonds_to_the_slab_Å": {"Mo1–Si(s)": [2.51], "Mo1–Mo(s)": [2.55, 3.21, 3.23], "Cl3–Mo(s)": [2.43], "Cl4–Si(s)": [2.24], "Cl5–Mo(s)": [2.44], "O6–Si(s)": [1.66], "O6–Mo(s)": [2.11, 2.5]}, "own_bonds_Å": {"Mo1–Cl2": 2.32, "Mo1–Cl3": 2.38, "Mo1–Cl4": 2.55, "Mo1–Cl5": 2.37}, "bader_charge_e": -2.17, "bader_charges_e": {"Mo1": 1.17, "Cl2": -0.47, "Cl3": -0.48, "Cl4": -0.57, "Cl5": -0.46, "O6": -1.35}, "work_function_eV": {"the_layer_alone": 5.65, "with_it": 5.68}, "moment_of_the_cell_μB": 0.28, "wavenumbers_cm-1": "168i 54 77 113 134 137 150 165 200 218 238 242 261 326 346 356 431 642", "to_the_nearest_spectators_Å": ["Cl5–Cl(l) 2.97", "Cl5–Cl(l) 2.98", "Cl3–Cl(l) 3.04"], "structure_Å": "Mo1 0.00 0.00 1.42; Cl2 0.92 1.02 3.29; Cl3 -2.09 1.10 1.74; Cl4 -1.58 -1.89 2.09; Cl5 1.49 -1.81 1.78; O6 0.49 2.55 0.45; Mo(s) -2.41 0.60 -0.61; Mo(s) 1.36 -2.07 -0.64; Mo(s) 0.76 0.90 -0.84; Si(s) -1.18 -1.61 -0.10; Mo(s) 1.11 3.61 -1.73; Si(s) -0.94 3.15 -0.13; Cl(l) 4.22 -0.70 1.45; Cl(l) 3.26 -4.20 2.06; Cl(l) -1.89 4.12 1.52"}}, "notes": ["MoOCl4* is bound differently on the clean face (Mo to 2 Mo and 1 Si; Cl to 1 Mo (×2); Cl to 1 Si; O to 1 Mo and 1 Si), so the two faces' values are of unlike states.", "In RPBE the reactant lies above the free molecule at this structure, so barriers and rates from that state mean little there."], "doubts": ["The barrier to getting through the layer from the gas has no estimate here, and may be what limits this step.", "Some of these results are doubtful; see the notes after them."], "notes_on_the_results": {"doubts": ["On PET-MAD 41 of 112 starts of MoCl4* on the clean face broke up, so it may split as it lands. Its state is only the lowest that stayed whole."]}, "run_times": ["a search for a fragment's layers with the learned potential PET-MAD (92 atoms): 3,029 s on 16 vCPUs (AMD EPYC).", "anneals by molecular dynamics, and relaxations with a learned potential, and not DFT (82 atoms): 42 s on one shared H100.", "relaxations with a learned potential, and not DFT (82 atoms): 2 s on one shared H100.", "rev-vdW-DF2 relaxation of a slab in our DFT code, 5 runs (82 atoms): 70 to 145 s each on 16 vCPUs (AMD EPYC).", "rev-vdW-DF2 single point on a slab in our DFT code, with a search for lower electronic states, 4 runs (82 to 88 atoms): 22 to 404 s each on 16 vCPUs (AMD EPYC, Intel Xeon).", "a search for a fragment's poses with the learned potential PET-MAD (78 atoms): 909 s on 16 vCPUs (AMD EPYC).", "a search for a step's saddles with the learned potential PET-MAD, 2 runs (78 to 88 atoms): 770 to 1,709 s each on 16 vCPUs (AMD EPYC).", "a search for a fragment's poses among spectators with the learned potential PET-MAD (88 atoms): 923 s on 16 vCPUs (AMD EPYC).", "rev-vdW-DF2 search for a saddle and its ends in our DFT code, with the learned potential PET-MAD choosing the steps (88 atoms): 1,632 s on 16 vCPUs (AMD EPYC).", "r²SCAN+rVV10 single point on a slab in our DFT code, with a search for lower electronic states, 2 runs (82 to 88 atoms): 185 to 521 s each on 16 vCPUs (AMD EPYC, Intel Xeon).", "optB88-vdW single point on a slab in our DFT code, with a search for lower electronic states, 2 runs (82 to 88 atoms): 49 to 389 s each on 16 vCPUs (AMD EPYC).", "RPBE single point on a slab in our DFT code, with a search for lower electronic states, 2 runs (82 to 88 atoms): 44 to 425 s each on 16 vCPUs (AMD EPYC, Intel Xeon).", "rev-vdW-DF2 force constants of an adsorbate by finite differences in our DFT code (88 atoms): 1,376 s on 16 vCPUs (AMD EPYC)."]}